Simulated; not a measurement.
{"formula": "AgZnF3", "space_group": "Pm-3m", "property": "Seebeck coefficient against doping and temperature", "of": {"carriers": "electrons"}, "method": {"name": "Boltzmann equation at a constant relaxation time, on HSE06's bands with spin–orbit coupling, as our own script fitted them to its levels and r²SCAN's", "program": "The DFT code and BoltzTraP2 26.3.1"}, "notes": ["BoltzTraP2 interpolated the bands from 130 k-points that symmetry leaves distinct, and misses further points near the edges by about 3 meV.", "Each mass is that of one parabolic band with as many electrons and the same conductivity or Seebeck coefficient.", "While one sign of carrier conducts, the coefficient depends on how the relaxation time changes with energy, and not on its length. The second set of values has scattering in proportion to the density of states, which in doped crystals missed measurements by more, nearly always falling short, and sometimes had the wrong sign.", "The highest power factor is sought among the dopings of 10¹⁷ to 10²¹ per cm³ that give the coefficient the carriers' own sign, and leave the Fermi level within 0.5 eV of the gap.", "Doping only moves the Fermi level in the static crystal's bands, which is crude at 10²¹ per cm³. Phonon drag and polarons are left out, and whether the crystal can be so doped or so heated isn't calculated.", "The remaining notes are on the crystal's structure and ground state.", "A real form can lie above another if it is made at high pressure or temperature. DFT can also misrank two forms, as r²SCAN puts rutile above anatase, and hcp Co above bcc.", "r²SCAN puts Cu's and Ag's filled d levels too high, so such a compound's gap is typically 1 to 2 eV too narrow, and can close."], "caution": "Some of these results are doubtful; see the notes after them.", "structure": {"cell": {"a": 3.984}, "sites": [["Ag", "1a", 0, 0, 0], ["Zn", "1b", 0.5, 0.5, 0.5], ["F", "3c", 0, 0.5, 0.5]], "relaxed_in": "r²SCAN", "starting_structure": "a calculated one from the Materials Project"}, "values": {"net_doping_per_cm3": [1e+18, 1e+19, 1e+20, 1e+21], "seebeck_coefficient_microvolt_per_K": {"300 K": [-392, -203, -63, null], "600 K": [-482, -287, -115, null], "900 K": [-535, -338, -156, null]}, "seebeck_coefficient_with_scattering_by_density_of_states_microvolt_per_K": {"300 K": [-343, -161, -41, null], "600 K": [-435, -242, -82, null], "900 K": [-487, -292, -116, null]}, "conductivity_over_relaxation_time_1e18_per_ohm_m_s": {"300 K": [0.061, 0.61, 6.0, null], "600 K": [0.06, 0.6, 5.9, null], "900 K": [0.059, 0.59, 5.8, null]}, "fermi_level_above_the_conduction_band_bottom_eV": {"300 K": [-0.05, 0.02, 0.17, null], "600 K": [-0.16, -0.03, 0.15, null], "900 K": [-0.29, -0.1, 0.13, null]}, "conductivity_mass_in_electron_masses": {"300 K": [0.46, 0.46, 0.47, null], "600 K": [0.47, 0.47, 0.48, null], "900 K": [0.48, 0.48, 0.48, null]}, "seebeck_mass_in_electron_masses": {"300 K": [0.45, 0.46, 0.46, null], "600 K": [0.46, 0.46, 0.46, null], "900 K": [0.46, 0.46, 0.46, null]}, "highest_power_factor_over_relaxation_time_1e10_W_per_m_K2_s": {"300 K": 2.8, "600 K": 7.9, "900 K": 14}, "doping_at_that_power_factor_per_cm3": {"300 K": 3e+19, "600 K": 8e+19, "900 K": 1e+20}, "seebeck_coefficient_at_that_power_factor_microvolt_per_K": {"300 K": -129, "600 K": -132, "900 K": -133}, "gap_of_these_bands_eV": 3.8}, "ground_state": {"method": "r²SCAN", "program": "dft", "energy_above_hull_meV_per_atom": 33, "magnetic_order": "none"}, "notes_on_the_results": {"notes": ["The bands are r²SCAN's, corrected by a fit to HSE06's own levels at 75 k-points. Near the edges the fit misses a point that is left out of it by about 20 meV, on average.", "The bands have a gap of 3.80 eV, against a gap of 2.03 eV in r²SCAN with spin–orbit coupling.", "Within 0.3 eV of their bottom, the conduction bands have minima at Γ (one valley). Near the valence band's top the fit misses one of HSE06's own levels by 97 meV.", "A null Seebeck coefficient at one doping is where the Fermi level would lie over 0.5 eV beyond the gap, which wasn't calculated.", "The remaining notes are on the crystal's structure and ground state.", "The crystal lies 33 meV per atom above another structure of this formula, one built by analogy in space group R-3c."], "on_the_method": {"known_error": "In our only tests with gaps over 1 eV in r²SCAN, on three oxides and TiCoSb, whose gaps reach 2.2 eV, it fell short of all 14 measured coefficients, typically by a third."}}, "run_times": {"this_property": ["r²SCAN+SOC single point with band energies, 5 runs (5 atoms, 128 k-points): from 8 s (bands at 10 k-points) to 15 s (bands at 89 k-points) on 4 vCPUs (AMD EPYC), summing to 54 s.", "Gaussian-process model of a hybrid's correction to the bands, 4 runs: 1 s each on 4 vCPUs (AMD EPYC), summing to 4 s.", "HSE06+SOC single point with band energies, 3 runs (5 atoms, 5×5×5 k-mesh, light settings): from 33 s (bands at 25 k-points) to 44 s (bands at 20 k-points) on 16 vCPUs (AMD EPYC), summing to 2.0 min.", "BoltzTraP2, band interpolation and Boltzmann transport (5 atoms, 8 bands, 130 irreducible k-points): 8 s on 4 vCPUs (AMD EPYC).", "BoltzTraP2, band interpolation and search for valleys (5 atoms, 8 bands, 130 irreducible k-points): 4 s on 4 vCPUs (AMD EPYC).", "Together these used 36 vCPU-minutes."]}}